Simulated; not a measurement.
{"series": "Guests making the same hops into vacancies of amorphous Ti₄₂C₁₇N₄₁, in which only the guest changes", "guest": "Y", "host": "amorphous Ti₄₂C₁₇N₄₁", "what": "One Y atom on a site of Ti, hopping into a vacancy of that site's element beside it. A real glass needn't diffuse by vacancies, which can close up, above all when it's warm.", "method": "Plane-wave PAW DFT in our DFT code, in neutral cells at the host's own lattice, with a Gaussian smearing of 0.1 eV and no vibrational terms. r²SCAN relaxed the atoms to about 0.025 eV/Å, and ran climbing-image elastic bands to 0.06, at the one k-point (¼, ¼, ¼) and without the program's default test that a top has only one unstable direction. Its energies are single points with a search for lower electronic states, on a shifted 2×2×2 mesh, with a smooth cutoff centred on 510 eV, and are extrapolated to no smearing. PBEsol and RPBE have the same structures, scaled to the host's volume in that functional, with no relaxation or search of their own, so a very low barrier can come out negative. They start from r²SCAN's state, or for a foreign guest from V to Ni afresh, with a moment on it.", "search": "The learned potential PET-MAD-S 1.6 tried 24 random vacancies, each with up to three of its nearest like atoms. 22 stayed open at both ends of a hop with a barrier, and each took its easiest such hop. r²SCAN ran 12 of them for the host's own atom, and these are among those that it confirmed. So they aren't a fair sample of all its sites, and probably favour that atom over a guest. A guest starts from that atom's band. The potential also relaxed three bowed paths for it, and r²SCAN ran the lowest that went another way, if that was about as low. Other neighbours' hops, and the vacancy's way back round the guest, weren't tried.", "definitions": "The substitution energy is that of exchanging a host atom for the guest, with both elements as reservoirs. It and the binding count from any lower state to which the host relaxed once its atom was put back (host_settled_by_eV). A vacancy's formation energy is against its own element too. The binding is positive where the guest makes the vacancy cheaper to form. The barrier is the path's top over its start. The activation over the host's own atom is the guest's barrier, less that atom's on the same hop and less the binding. An element's reference is its crystal, relaxed in each functional: hexagonal close-packed Y (μB an atom: 0.7 in r²SCAN, though the real metal is no magnet); hexagonal close-packed Ti. A rate is (kT/h) exp(−barrier/kT), with that prefactor assumed, for a guest that is already at the start. It ignores the hop back, and so is no rate of diffusion. Neighbours lie within 0.45 Å of the sum of the two covalent radii. Charges and volumes are Bader's, and are null where the program warned of unstable basins at or beside the guest, and for Be, whose charges proved erratic. Moments are Hirshfeld's, and in a host that is otherwise no magnet a small one on the cell alone may be an artefact. atoms_near lists those within 3.6 Å of the guest, by their x, y and z from it in Å. band is at the one k-point, and gives each image's distance of the guest from its start in Å, and its energy in eV. Of the other bands, an unfinished one was usually stopped as too high, so its top is no saddle, and one to no well ends under 0.05 eV below its top. band's_warnings are the program's own codes. estimated_change_at_a_relaxed_volume_eV comes from the pressures and the bulk modulus, and isn't included in any value.", "lab_check": "This sort of host hasn't been checked. In metallic glasses, changes between guests in the main method's mean activation over the host's own atom missed those in measured activation energies of diffusion by 105% of their size.", "known_errors": "Sites differ, and one guest's barriers in one host scatter by a median 60% of their mean. A missed path leaves a barrier too high. Twice as many bowed paths from another seed moved 48 barriers by a mean of 0.000 eV (0.0% of their mean size). Going from the one k-point to the mesh moved 1309 barriers of voids and vacancies by a mean of 0.05 eV (5% of their mean size), and a 3×3×3 mesh then moved 16 voids' barriers by a mean of 0.02 eV (1% of their mean size). VASP's r²SCAN, on the same structures, differed from 23 barriers by a mean of 0.005 eV (0.5% of their mean size). The test of a top's order left 13 voids' barriers unchanged, 12 of them in metallic glasses. Three more, in trial cells of nitrides, gave no comparison, as the repeat found a lower start. No larger cell was tried.", "the_host": {"cells": "3 periodic cells with no surface, chosen from four or five for a low energy and no strong Bragg peak, though so small a cell can be partly ordered or demixed. Learned potentials quenched them from the melt (NEP89, under 1 GPa, at about 100 K/ps; PET-MAD-S 1.6 at about 800 K/ps), with springs to keep hot anions from pairing. The learned PET-MAD-S 1.6 annealed each briefly and kept whichever of 380 or more local disturbances, swaps of unlike atoms among them, lowered it, and r²SCAN relaxed it to about zero stress. Such a glass can still settle further, and a deposited film can be more porous, less pure or crystalline.", "atoms_in_a_cell": {"C": 20, "N": 50, "Ti": 50}, "in_r²SCAN_without_spin": {"density_g_cm3": 4.28, "one_cell's_rough_bulk_modulus_GPa": 150, "states_at_the_Fermi_level_per_eV_and_atom": 0.25, "mean_Bader_charges_e": {"C": -0.75, "N": -1.59, "Ti": 1.89}}}, "over_the_hops": {"on_Ti_sites": {"substitution_energy_eV": {"count": 4, "mean": {"r²SCAN": 1.27, "PBEsol": 1.27, "RPBE": 1.18}, "r²SCAN's_range": [0.56, 1.8], "r²SCAN's_standard_error": 0.27, "methods'_agreement_beyond_0.05_eV": {"on_each_member's_sign": {"agree": 4, "disagree": 0}, "on_each_pair's_order": {"agree": 6, "disagree": 0}}}, "binding_to_the_vacancy_eV": {"count": 4, "mean": {"r²SCAN": 0.94, "PBEsol": 0.86, "RPBE": 0.87}, "r²SCAN's_range": [0.48, 1.23], "r²SCAN's_standard_error": 0.16, "methods'_agreement_beyond_0.05_eV": {"on_each_member's_sign": {"agree": 4, "disagree": 0}, "on_each_pair's_order": {"agree": 5, "disagree": 0, "too_close_to_tell": 1}}}, "barrier_eV": {"count": 4, "mean": {"r²SCAN": 0.68, "PBEsol": 0.63, "RPBE": 0.61}, "r²SCAN's_range": [0.12, 1.96], "r²SCAN's_standard_error": 0.43, "methods'_agreement_beyond_0.05_eV": {"on_each_member's_sign": {"agree": 4, "disagree": 0}, "on_each_pair's_order": {"agree": 4, "disagree": 1, "too_close_to_tell": 1}}}, "activation_over_the_host's_own_atom_eV": {"count": 4, "mean": {"r²SCAN": -1.67, "PBEsol": -1.6, "RPBE": -1.59}, "r²SCAN's_range": [-0.76], "r²SCAN's_standard_error": 0.39, "methods'_agreement_beyond_0.05_eV": {"on_each_member's_sign": {"agree": 4, "disagree": 0}, "on_each_pair's_order": {"agree": 5, "disagree": 0, "too_close_to_tell": 1}}}}}, "hops": [{"hop": 1, "cell": 1, "between_sites_of": "Ti", "doubts": ["Some of these results are doubtful; see the notes after them."], "barrier_eV": {"r²SCAN": 1.96, "PBEsol": 1.6, "RPBE": 1.81}, "end_over_start_eV": {"r²SCAN": 0.64, "PBEsol": 0.49, "RPBE": 0.53}, "substitution_energy_eV": {"r²SCAN": 0.56, "PBEsol": 0.64, "RPBE": 0.56}, "binding_to_the_vacancy_eV": {"r²SCAN": 1.01, "PBEsol": 0.76, "RPBE": 0.95}, "activation_over_the_host's_own_atom_eV": {"r²SCAN": -0.76, "PBEsol": -0.81, "RPBE": -0.7}, "barrier_of_the_host's_own_atom_eV": {"r²SCAN": 1.7, "PBEsol": 1.65, "RPBE": 1.57}, "vacancy's_formation_energy_with_no_guest_eV": {"r²SCAN": 4.59, "PBEsol": 5.22, "RPBE": 3.99}, "log10_of_the_hop's_rate_per_s": {"100 °C": {"r²SCAN": -13.5, "PBEsol": -8.8, "RPBE": -11.6, "spread": 4.7}, "400 °C": {"r²SCAN": -1.5, "PBEsol": 1.1, "RPBE": -0.4, "spread": 2.6}}, "in_r²SCAN": {"with_no_vacancy": {"distance_from_the_site_Å": 0.3, "neighbours": {"C": {"count": 1, "shortest_Å": 2.45, "mean_Å": 2.45}, "N": {"count": 5, "shortest_Å": 2.24, "mean_Å": 2.32}, "Ti": {"count": 10, "shortest_Å": 2.7, "mean_Å": 3.3}}, "charge_e": 1.94, "volume_Å³": 12.5, "moment_μB": 0.0}, "at_the_start": {"neighbours": {"C": {"count": 1, "shortest_Å": 2.36, "mean_Å": 2.36}, "N": {"count": 6, "shortest_Å": 2.23, "mean_Å": 2.51}, "Ti": {"count": 10, "shortest_Å": 2.88, "mean_Å": 3.45}}, "charge_e": 2.04, "volume_Å³": 13.1, "moment_μB": 0.0, "atoms_near": "N -1.23 1.16 1.46; N 2.19 0.33 0.55; C -0.17 -1.58 1.75; N -2.02 0.57 -1.16; N 0.58 0.34 -2.35; N -0.80 -2.27 -1.16; Ti -1.14 -0.52 -2.59; N 0.84 2.85 -0.68; Ti -0.01 -3.07 0.56; Ti -2.74 1.53 0.25; Ti 2.33 2.14 0.72; Ti 3.23 -1.20 0.26; Ti 0.92 2.23 -2.53; Ti -0.68 2.98 1.72; N 2.05 -2.84 0.17"}, "at_the_top": {"neighbours": {"C": {"count": 1, "shortest_Å": 2.17, "mean_Å": 2.17}, "N": {"count": 3, "shortest_Å": 2.12, "mean_Å": 2.32}, "Ti": {"count": 10, "shortest_Å": 2.91, "mean_Å": 3.48}}, "charge_e": 2.02, "volume_Å³": 14.3, "moment_μB": 0.0, "atoms_near": "N -1.82 1.00 0.41; C -0.59 -1.99 0.64; N 2.12 0.17 -0.58; N 0.65 2.32 1.11; Ti 2.01 2.06 -0.48; N 2.14 -1.13 1.91; Ti -1.23 2.82 0.54; N 0.17 0.01 -3.28; N 0.44 2.67 -1.88; Ti 2.85 -1.51 -0.88; N -2.57 0.23 -2.21; Ti -0.53 -3.28 -0.77; C -0.95 0.47 3.26; Ti 0.75 -2.65 2.05; Ti -3.23 1.29 -0.82"}, "moving_most_across_the_top": "the guest", "at_the_end": {"neighbours": {"C": {"count": 3, "shortest_Å": 2.27, "mean_Å": 2.55}, "N": {"count": 4, "shortest_Å": 2.28, "mean_Å": 2.33}, "Ti": {"count": 11, "shortest_Å": 3.0, "mean_Å": 3.43}}, "charge_e": 2.0, "volume_Å³": 12.3, "moment_μB": 0.0}, "jump_Å": 2.55, "neighbours_left_behind": 8, "other_atoms_that_moved_over_1_Å": [], "band": [[0.0, 0.0], [0.0, 0.24], [0.3, 0.57], [1.3, 1.94], [2.0, 1.18], [2.4, 0.69], [2.5, 0.64]], "moved_with_spin": false, "rise_in_the_cell's_pressure_from_start_to_top_GPa": -0.26, "estimated_change_at_a_relaxed_volume_eV": {"barrier": 0.04}}, "notes_on_the_results": {"doubts": ["At the start, a host atom lies over 1 Å from its place in the hop of the host's own atom.", "At the end, a host atom lies over 1 Å from its place in the hop of the host's own atom."]}}, {"hop": 2, "cell": 2, "between_sites_of": "Ti", "doubts": ["Some of these results are doubtful; see the notes after them."], "barrier_eV": {"r²SCAN": 0.37, "PBEsol": 0.46, "RPBE": 0.18}, "end_over_start_eV": {"r²SCAN": 0.32, "PBEsol": 0.56, "RPBE": 0.15}, "substitution_energy_eV": {"r²SCAN": 1.15, "PBEsol": 1.14, "RPBE": 1.05}, "binding_to_the_vacancy_eV": {"r²SCAN": 1.23, "PBEsol": 1.27, "RPBE": 1.09}, "activation_over_the_host's_own_atom_eV": {"PBEsol": -2.65, "RPBE": -2.58}, "barrier_of_the_host's_own_atom_eV": {"PBEsol": 1.84, "RPBE": 1.67}, "vacancy's_formation_energy_with_no_guest_eV": {"r²SCAN": 3.32, "PBEsol": 3.8, "RPBE": 2.87}, "log10_of_the_hop's_rate_per_s": {"100 °C": {"r²SCAN": 7.9, "PBEsol": 6.7, "RPBE": 10.4, "spread": 3.7}, "400 °C": {"r²SCAN": 10.4, "PBEsol": 9.7, "RPBE": 11.8, "spread": 2.1}}, "in_r²SCAN": {"with_no_vacancy": {"distance_from_the_site_Å": 0.3, "neighbours": {"C": {"count": 1, "shortest_Å": 2.35, "mean_Å": 2.35}, "N": {"count": 6, "shortest_Å": 2.13, "mean_Å": 2.44}, "Ti": {"count": 12, "shortest_Å": 2.98, "mean_Å": 3.33}}, "charge_e": 1.95, "volume_Å³": 11.9, "moment_μB": 0.0, "cell's_moment_μB": 0.9}, "at_the_start": {"neighbours": {"C": {"count": 2, "shortest_Å": 2.56, "mean_Å": 2.57}, "N": {"count": 5, "shortest_Å": 2.28, "mean_Å": 2.35}, "Ti": {"count": 11, "shortest_Å": 3.02, "mean_Å": 3.47}}, "charge_e": 2.05, "volume_Å³": 12.7, "moment_μB": 0.0, "cell's_moment_μB": 0.8, "atoms_near": "N -0.67 -2.05 -0.73; N 1.17 0.28 -1.97; N 1.81 -0.88 1.13; N -1.31 -0.82 1.75; N 1.25 2.19 0.21; C -1.67 1.89 -0.43; C -2.31 0.80 -0.81; Ti 2.55 1.31 -0.94; Ti -2.18 -2.20 0.57; Ti -2.80 0.41 1.51; Ti -0.30 3.09 0.89; N -1.59 2.01 2.21; Ti 0.89 -2.06 2.58; Ti -0.30 0.01 -3.52; Ti 3.17 -1.63 -0.12"}, "at_the_top": {"neighbours": {"C": {"count": 2, "shortest_Å": 2.43, "mean_Å": 2.72}, "N": {"count": 6, "shortest_Å": 2.24, "mean_Å": 2.48}, "Ti": {"count": 9, "shortest_Å": 3.06, "mean_Å": 3.26}}, "charge_e": 2.01, "volume_Å³": 12.8, "moment_μB": 0.0, "atoms_near": "N -1.59 -1.03 1.19; N 1.76 -1.19 0.76; N 1.24 -0.28 -1.90; N 0.92 2.13 -0.39; C -1.92 0.44 -1.42; N -0.95 -2.15 -1.47; N -1.84 1.79 1.46; C -2.11 1.71 -1.30; Ti -0.47 -0.40 -3.00; Ti -3.00 0.22 0.76; Ti 2.49 1.28 -1.39; Ti -0.60 3.08 0.26; Ti 0.66 -2.31 2.13; Ti 2.71 -1.62 -0.91; Ti -2.01 -2.61 0.24; Ti 2.89 0.00 1.73; N 0.37 -0.86 3.30"}, "moving_most_across_the_top": "N, 3.4 Å from the guest", "at_the_end": {"neighbours": {"C": {"count": 2, "shortest_Å": 2.59, "mean_Å": 2.66}, "N": {"count": 7, "shortest_Å": 2.27, "mean_Å": 2.48}, "Ti": {"count": 10, "shortest_Å": 2.98, "mean_Å": 3.33}}, "charge_e": 1.99, "volume_Å³": 12.3, "moment_μB": 0.0, "cell's_moment_μB": 0.7}, "jump_Å": 2.29, "neighbours_left_behind": 9, "other_atoms_that_moved_over_1_Å": ["Ti 1.6"], "band": [[0.0, 0.0], [0.1, 0.09], [0.3, 0.31], [0.6, 0.31], [0.7, 0.33], [1.0, 0.18], [1.5, 0.22], [1.8, 0.29], [2.2, 0.15], [2.3, 0.22], [2.3, 0.3]], "band's_warnings": ["neb_end_point"], "moved_with_spin": false, "rise_in_the_cell's_pressure_from_start_to_top_GPa": 0.7, "estimated_change_at_a_relaxed_volume_eV": {"barrier": -0.06}}, "notes_on_the_results": {"doubts": ["The end lies under 0.05 eV below the top, on the band or in the single points, so the guest may fall straight back.", "At the start, a host atom lies over 1 Å from its place in the hop of the host's own atom."]}}, {"hop": 3, "cell": 2, "between_sites_of": "Ti", "barrier_eV": {"r²SCAN": 0.26, "PBEsol": 0.35, "RPBE": 0.29}, "end_over_start_eV": {"r²SCAN": -0.64, "PBEsol": -0.56, "RPBE": -0.5}, "substitution_energy_eV": {"r²SCAN": 1.56, "PBEsol": 1.54, "RPBE": 1.51}, "binding_to_the_vacancy_eV": {"r²SCAN": 1.02, "PBEsol": 0.95, "RPBE": 1.02}, "activation_over_the_host's_own_atom_eV": {"r²SCAN": -1.57, "PBEsol": -1.47, "RPBE": -1.56}, "barrier_of_the_host's_own_atom_eV": {"r²SCAN": 0.81, "PBEsol": 0.87, "RPBE": 0.83}, "vacancy's_formation_energy_with_no_guest_eV": {"r²SCAN": 4.2, "PBEsol": 4.57, "RPBE": 3.5}, "log10_of_the_hop's_rate_per_s": {"100 °C": {"r²SCAN": 9.4, "PBEsol": 8.2, "RPBE": 9.0, "spread": 1.2}, "400 °C": {"r²SCAN": 11.2, "PBEsol": 10.5, "RPBE": 11.0, "spread": 0.7}}, "in_r²SCAN": {"with_no_vacancy": {"distance_from_the_site_Å": 0.2, "neighbours": {"C": {"count": 2, "shortest_Å": 2.39, "mean_Å": 2.41}, "N": {"count": 5, "shortest_Å": 2.22, "mean_Å": 2.34}, "Ti": {"count": 11, "shortest_Å": 2.78, "mean_Å": 3.17}}, "charge_e": 1.74, "volume_Å³": 11.9, "moment_μB": 0.0}, "at_the_start": {"neighbours": {"C": {"count": 2, "shortest_Å": 2.48, "mean_Å": 2.57}, "N": {"count": 6, "shortest_Å": 2.26, "mean_Å": 2.45}, "Ti": {"count": 10, "shortest_Å": 2.78, "mean_Å": 3.26}}, "charge_e": 1.81, "volume_Å³": 13.0, "moment_μB": 0.0, "atoms_near": "N -1.65 1.52 -0.26; N 0.69 1.75 1.38; N 0.79 -1.19 1.87; N -1.29 -1.85 0.96; C 1.87 -0.82 -1.41; N -1.84 -0.85 -1.57; C -1.72 -0.87 1.82; N 2.29 -1.47 -0.44; Ti -0.32 0.50 2.72; Ti 0.58 -2.75 0.41; Ti -1.51 1.13 -2.32; Ti -0.84 2.85 1.02; Ti 1.46 0.59 -2.77; Ti -2.89 0.83 1.05; Ti -0.48 -1.76 -2.78; Ti -2.16 -2.51 -0.63; N -0.52 -3.21 -1.23; N 0.21 2.29 -2.75"}, "at_the_top": {"neighbours": {"C": {"count": 1, "shortest_Å": 2.39, "mean_Å": 2.39}, "N": {"count": 5, "shortest_Å": 2.22, "mean_Å": 2.45}, "Ti": {"count": 10, "shortest_Å": 2.85, "mean_Å": 3.36}}, "charge_e": 1.86, "volume_Å³": 13.9, "moment_μB": 0.0, "atoms_near": "N 0.01 1.63 1.50; N 0.02 -1.43 1.75; N -2.08 1.05 -0.31; C 1.14 -1.23 -1.71; N 1.48 -1.79 -0.62; Ti -1.14 0.22 2.60; Ti -0.23 -2.94 0.23; N -2.05 -2.04 0.78; Ti 0.71 0.25 -2.93; Ti -1.55 2.58 0.95; N 2.94 1.13 0.23; Ti 1.82 2.37 1.29; C -2.52 -1.20 1.76; Ti -2.24 0.75 -2.35; N -0.57 1.92 -2.79; N -2.72 -1.22 -1.81"}, "moving_most_across_the_top": "the guest", "at_the_end": {"neighbours": {"C": {"count": 3, "shortest_Å": 2.39, "mean_Å": 2.58}, "N": {"count": 4, "shortest_Å": 2.25, "mean_Å": 2.28}, "Ti": {"count": 10, "shortest_Å": 2.84, "mean_Å": 3.37}}, "charge_e": 1.91, "volume_Å³": 13.1, "moment_μB": 0.0}, "jump_Å": 2.16, "neighbours_left_behind": 9, "other_atoms_that_moved_over_1_Å": [], "band": [[0.0, 0.0], [0.2, 0.08], [0.5, 0.18], [0.8, 0.26], [1.3, 0.14], [1.7, -0.15], [2.0, -0.46], [2.2, -0.61]], "moved_with_spin": false, "rise_in_the_cell's_pressure_from_start_to_top_GPa": 0.02, "estimated_change_at_a_relaxed_volume_eV": {"barrier": 0.0}}}, {"hop": 4, "cell": 3, "between_sites_of": "Ti", "barrier_eV": {"r²SCAN": 0.12, "PBEsol": 0.11, "RPBE": 0.15}, "end_over_start_eV": {"r²SCAN": -0.46, "PBEsol": -0.65, "RPBE": -0.34}, "substitution_energy_eV": {"r²SCAN": 1.8, "PBEsol": 1.77, "RPBE": 1.61}, "binding_to_the_vacancy_eV": {"r²SCAN": 0.48, "PBEsol": 0.46, "RPBE": 0.43}, "activation_over_the_host's_own_atom_eV": {"r²SCAN": -1.66, "PBEsol": -1.5, "RPBE": -1.53}, "barrier_of_the_host's_own_atom_eV": {"r²SCAN": 1.29, "PBEsol": 1.15, "RPBE": 1.25}, "vacancy's_formation_energy_with_no_guest_eV": {"r²SCAN": 3.02, "PBEsol": 3.43, "RPBE": 2.49}, "log10_of_the_hop's_rate_per_s": {"100 °C": {"r²SCAN": 11.3, "PBEsol": 11.4, "RPBE": 10.9, "spread": 0.5}, "400 °C": {"r²SCAN": 12.3, "PBEsol": 12.3, "RPBE": 12.1, "spread": 0.2}}, "in_r²SCAN": {"with_no_vacancy": {"distance_from_the_site_Å": 0.2, "neighbours": {"C": {"count": 3, "shortest_Å": 2.29, "mean_Å": 2.4}, "N": {"count": 4, "shortest_Å": 2.12, "mean_Å": 2.27}, "Ti": {"count": 11, "shortest_Å": 2.91, "mean_Å": 3.35}}, "volume_Å³": 12.2, "moment_μB": 0.0, "cell's_moment_μB": 0.3}, "at_the_start": {"neighbours": {"C": {"count": 3, "shortest_Å": 2.34, "mean_Å": 2.46}, "N": {"count": 4, "shortest_Å": 2.11, "mean_Å": 2.26}, "Ti": {"count": 10, "shortest_Å": 2.91, "mean_Å": 3.44}}, "charge_e": 1.92, "volume_Å³": 12.7, "moment_μB": 0.0, "cell's_moment_μB": 0.3, "atoms_near": "N 0.77 1.66 -1.04; N -1.99 0.70 -0.36; N 1.72 -1.32 0.80; C 1.08 -0.88 1.88; C -1.09 -2.06 -0.41; N 0.21 1.91 1.56; C -0.99 -1.74 -1.78; Ti -1.18 2.47 -1.01; Ti 0.77 -2.89 -0.29; Ti 1.93 2.31 0.53; Ti -2.90 -1.03 -0.76; Ti 0.58 0.66 3.06; N 1.99 -2.00 -1.98"}, "at_the_top": {"neighbours": {"C": {"count": 3, "shortest_Å": 2.34, "mean_Å": 2.41}, "N": {"count": 5, "shortest_Å": 2.08, "mean_Å": 2.5}, "Ti": {"count": 9, "shortest_Å": 2.9, "mean_Å": 3.37}}, "charge_e": 1.94, "volume_Å³": 13.0, "moment_μB": 0.0, "cell's_moment_μB": 0.5, "atoms_near": "N 0.66 1.88 -0.60; N -2.04 0.81 0.09; N 1.58 -1.14 1.18; C -1.25 -1.98 0.02; C 0.88 -0.64 2.17; C -1.19 -1.67 -1.38; Ti 0.62 -2.82 0.19; Ti -1.31 2.59 -0.49; N 1.80 -1.76 -1.54; N 0.07 2.23 1.99; Ti -3.02 -0.90 -0.32; Ti 1.78 2.46 0.97; Ti 3.05 -1.54 -0.12; Ti 0.40 0.85 3.40"}, "moving_most_across_the_top": "the guest", "at_the_end": {"neighbours": {"C": {"count": 2, "shortest_Å": 2.44, "mean_Å": 2.65}, "N": {"count": 5, "shortest_Å": 2.1, "mean_Å": 2.38}, "Ti": {"count": 9, "shortest_Å": 2.93, "mean_Å": 3.26}}, "charge_e": 1.96, "volume_Å³": 13.1, "moment_μB": 0.0}, "jump_Å": 2.23, "neighbours_left_behind": 9, "other_atoms_that_moved_over_1_Å": [], "band": [[0.0, 0.0], [0.5, 0.1], [0.8, -0.01], [1.2, -0.17], [1.6, -0.24], [2.0, -0.38], [2.2, -0.5], [2.1, -0.42], [2.1, -0.45], [2.2, -0.44], [2.2, -0.45]], "band's_warnings": ["neb_end_point"], "moved_with_spin": false, "rise_in_the_cell's_pressure_from_start_to_top_GPa": -0.26, "estimated_change_at_a_relaxed_volume_eV": {"barrier": 0.03}}}], "run_times": ["r²SCAN relaxations and elastic bands in our DFT code, for a hop into a vacancy, 4 runs (119 atoms): 29 to 48 s each on one H200.", "searches for lower electronic states, and single points in r²SCAN, PBEsol and RPBE, in our DFT code, 7 runs (119 to 120 atoms): 31 to 98 s each on one H200.", "a search for paths on the learned potential PET-MAD-S 1.6, 4 runs (119 atoms): 624 to 753 s each on 4 vCPUs (AMD EPYC).", "r²SCAN relaxations and elastic bands in our DFT code, for a hop into a vacancy, 4 runs (119 atoms): 30 to 81 s each on one H100.", "searches for lower electronic states, and single points in r²SCAN, PBEsol and RPBE, in our DFT code, 8 runs (119 to 120 atoms): 37 to 134 s each on one H100.", "r²SCAN relaxations in our DFT code, of a guest on the host's site, 4 runs (120 atoms): 92 to 345 s each on 8 vCPUs (AMD EPYC, Intel Xeon).", "r²SCAN relaxation of an element's crystal in our DFT code, 2 runs (2 atoms): 12 to 22 s each on 8 vCPUs (AMD EPYC).", "PBEsol relaxation of an element's crystal in our DFT code, 2 runs (2 atoms): 8 to 14 s each on 8 vCPUs (AMD EPYC).", "RPBE relaxation of an element's crystal in our DFT code, 2 runs (2 atoms): 8 to 13 s each on 8 vCPUs (AMD EPYC)."]}